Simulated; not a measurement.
{"material": "amorphous SiO₂/largely crystalline HfO₂ with an oxide layer of 75% Gd and 25% Dy", "family": "dipole layers between amorphous silica and largely crystalline hafnia", "design": {"dopant": "Dy", "codopant": "Gd", "share": 75}, "added_cations_1e14_per_cm2": {"Dy": 1.81, "Gd": 5.44}, "method": "Learned potentials made this structure. NEP89 quenched the two films, and PET-MAD relaxed them, and then, with every mass set to 25 u, melted the middle of the stack at 5000 K, held it at 3200 K for 4.5 ps, cooled it to 1400 K in 9 ps and then to 100 K, and relaxed it. r²SCAN in VASP at 420 eV (PAW, Γ point, dipole correction) then relaxed it for up to 12 steps, towards 0.12 eV/Å. Atoms tagged 0 stayed where the potentials put them, and those tagged 2 moved as one body. A threshold shift is the vacuum step of a blank, which is the same stack with a layer of HfO₂, less this stack's. The learned potential is poor for open 4f shells, so it melted Y in place of Dy, and only the DFT relaxation tells the two apart. There Dy is trivalent, with its 4f electrons held in the core, so their levels are left out of the gap. The learned potential is poor for open 4f shells, so it melted Y in place of Gd, and only the DFT relaxation tells the two apart. There Gd is trivalent, with its 4f electrons held in the core, so their levels are left out of the gap. Our DFT code has no PAW file of Eu, Gd or Yb with 4f in the core, so VASP calculated these cells. The undoped ones are our DFT code's.", "check_against_measurements": "This method missed its check: for six elements, differences between mean shifts were 0.32 V off, where 0.25 was allowed and predicting no change gives 0.44. That supports a large change's direction, and not its size. The other quantities are unchecked. Measured with Dy alone, in other stacks: about −0.25 V from a 1 nm cap, of which an unknown share reached the interface (Van Elshocht et al., Journal of Vacuum Science and Technology B 27, 209, 2009). Measured with Gd alone, in other stacks: about −0.35 V from a cap of unknown dose, though +0.11 V without the gate's silicon overlayer (Caraveo-Frescas et al., Applied Physics Letters, 2012).", "limits": "There is no silicon channel, gate metal or fixed charge, and the layer was put at the interface by hand. The potentials have no explicit long-range electrostatics. PET-MAD's energies favour large dipoles more than r²SCAN's do, so it probably exaggerates differences between layers. The slab's free faces can set its gap. The melt's height is fixed by an assumed volume for each oxide, which the added thickness mostly repeats.", "note": "This is one small glass. Its step scatters from glass to glass by 0.6 to 1.2 V, depending on the layer, so only the mean of many is a prediction. A state's shares are of its weight inside VASP's PAW spheres, and another division would give other shares.", "caution": "Some of these results are doubtful; see the notes after them.", "zero_of_the_shifts": "The blank only adds HfO₂ to HfO₂, which should shift nothing, yet its vacuum step lies 0.26 ± 0.05 V from that of the stack with no layer, for an unknown cause. So the zero of these shifts is unsure by about that much, and those from the blank were mostly more negative than the measured ones.", "threshold_shift_of_all_cells_V": {"mean": -0.475, "standard_error": 0.069, "cells": 128, "mean_from_the_stack_with_no_layer": -0.21}, "r2SCAN": {"vacuum_step_hafnia_less_silica_eV": -0.904, "slab_gap_eV": 4.597, "highest_filled_state_shares": {"O": 0.95, "Si": 0.0, "Hf": 0.05, "Gd": 0.0, "Dy": 0.0}, "lowest_empty_state_shares": {"O": 0.15, "Si": 0.0, "Hf": 0.82, "Gd": 0.02, "Dy": 0.0}, "threshold_shift_V": -1.041, "largest_force_left_eV_per_angstrom": 1.023, "dopants": {"Dy": {"effective_coordination_number": 5.64, "oxygen_bond_angstrom": 2.264, "share_of_its_oxygens_on_Si": 0.58, "share_of_its_oxygens_on_Hf": 0.25}, "Gd": {"effective_coordination_number": 5.11, "oxygen_bond_angstrom": 2.262, "share_of_its_oxygens_on_Si": 0.42, "share_of_its_oxygens_on_Hf": 0.62}}, "Si_O_Si_bridges": 42, "oxygens_on_one_Si": 12, "O_O_bonds": 0}, "structure_from_the_learned_potentials": {"cell_angstrom": [10.5, 10.5, 29.0], "elements": "O O O O O Si Si O Si Si Si Si O O O O O O Si O O O Si O Si Si O Si Si O O O O O O Si O O O O Si O O O O Si Si Si O O O Si Si Si O O O O O O O Si O O O Si O O Si Si O O Hf Hf O Hf Hf O Hf O O O O O Hf O O O O Hf O O Hf Hf Hf Hf Hf O Hf O O Hf Hf O O O O O O O O Hf O O Hf O Hf O O O O O Hf O O Hf O O O O O Hf O O O O Hf O Hf O O O Hf O Gd Dy Gd O O Gd O O O Gd O O O O O O Gd Gd Dy O", "tags": "11100010101011010011110001001100010111001110101101010011110111000111000021212112221112111112212111112221211122222222222121111112212221112112122211111111111111111111", "positions_angstrom": [[7.23, 0.857, 9.498], [1.456, 7.688, 9.823], [10.192, 8.786, 12.367], [3.056, 2.138, 5.18], [9.836, 2.84, 7.473], [6.588, 8.017, 8.429], [9.457, 7.311, 12.149], [6.633, 6.939, 7.225], [2.863, 8.238, 9.259], [5.746, 5.693, 6.737], [6.783, 3.967, 12.502], [9.728, 3.36, 5.918], [9.084, 9.964, 10.435], [2.767, 10.427, 16.313], [7.892, 8.933, 8.275], [2.567, 0.374, 11.067], [4.562, 0.267, 6.347], [6.863, 2.815, 7.413], [6.528, 6.805, 11.419], [0.166, 0.935, 11.93], [6.882, 2.466, 11.747], [6.4, 7.328, 9.878], [1.737, 2.535, 6.014], [1.404, 1.349, 7.09], [3.181, 6.99, 6.593], [0.7, 6.237, 9.951], [0.522, 5.616, 8.422], [4.098, 9.515, 7.214], [9.545, 10.198, 11.961], [4.322, 7.648, 14.842], [2.936, 9.624, 8.365], [5.341, 8.984, 8.103], [10.031, 4.957, 6.043], [8.101, 2.259, 15.157], [1.696, 6.51, 6.192], [1.412, 1.489, 10.999], [3.797, 8.635, 10.52], [2.813, 5.019, 13.28], [3.284, 7.019, 8.227], [5.412, 4.876, 8.099], [3.896, 10.002, 11.399], [0.708, 1.692, 9.547], [6.521, 5.172, 11.427], [1.871, 3.975, 6.782], [3.454, 2.418, 15.614], [6.883, 3.196, 5.818], [1.676, 4.326, 12.382], [3.929, 1.15, 16.435], [3.531, 8.483, 6.091], [0.509, 4.017, 18.355], [0.426, 2.668, 5.058], [5.072, 8.405, 13.577], [5.512, 3.273, 8.213], [0.095, 1.511, 8.045], [9.817, 6.635, 10.697], [0.521, 4.06, 13.528], [1.945, 2.84, 11.688], [1.398, 5.221, 11.014], [6.562, 4.777, 5.688], [5.193, 0.439, 11.077], [8.58, 0.284, 13.104], [8.379, 10.293, 9.028], [9.449, 0.382, 7.947], [4.343, 6.039, 6.013], [8.344, 2.953, 5.21], [6.203, 1.583, 10.541], [5.42, 2.728, 9.707], [5.347, 7.3, 12.409], [0.892, 5.282, 6.883], [4.426, 1.811, 5.971], [4.299, 2.592, 7.394], [5.72, 2.302, 5.123], [7.441, 1.753, 23.512], [0.428, 2.714, 19.868], [2.188, 0.609, 23.932], [0.426, 7.956, 19.763], [3.94, 1.76, 23.512], [4.053, 9.3, 18.236], [9.109, 0.062, 18.465], [2.185, 5.863, 23.94], [0.437, 3.013, 21.933], [9.188, 8.303, 23.881], [7.549, 6.524, 18.177], [9.237, 1.576, 19.962], [3.94, 2.869, 19.836], [5.692, 0.609, 23.935], [2.2, 4.207, 20.267], [0.416, 9.318, 18.21], [0.409, 1.47, 14.917], [7.466, 2.717, 19.785], [7.426, 1.297, 18.243], [0.435, 5.538, 22.125], [3.935, 7.013, 23.509], [3.361, 8.29, 16.408], [9.188, 9.671, 22.403], [5.848, 5.276, 18.36], [7.435, 7.911, 19.775], [5.784, 4.13, 20.212], [9.243, 5.377, 18.487], [9.21, 6.829, 20.015], [9.185, 5.861, 23.942], [0.437, 1.756, 23.512], [5.689, 9.674, 22.407], [3.964, 4.277, 18.395], [5.687, 5.865, 23.939], [2.214, 6.837, 19.966], [5.638, 1.619, 20.001], [2.199, 1.724, 20.075], [7.44, 0.288, 22.114], [5.687, 3.051, 23.887], [9.189, 3.048, 23.895], [2.187, 9.677, 22.403], [2.184, 8.304, 23.875], [0.437, 8.264, 21.922], [7.438, 7.01, 23.512], [0.437, 0.291, 22.117], [9.187, 4.42, 22.42], [7.447, 3.011, 21.933], [5.684, 8.305, 23.881], [9.583, 4.854, 16.262], [3.938, 8.265, 21.923], [0.425, 6.557, 18.17], [2.17, 5.386, 18.472], [5.69, 5.061, 16.37], [1.556, 8.002, 15.701], [5.759, 0.141, 18.611], [9.875, 6.594, 13.492], [7.442, 8.26, 21.925], [3.937, 5.537, 22.126], [5.588, 6.84, 19.746], [3.941, 0.291, 22.119], [5.688, 4.425, 22.417], [2.19, 3.05, 23.887], [0.393, 1.42, 17.927], [9.18, 4.137, 20.21], [7.506, 4.0, 18.177], [0.436, 7.012, 23.509], [7.333, 9.31, 18.352], [3.912, 7.98, 19.816], [9.186, 0.604, 23.933], [9.182, 9.359, 20.19], [7.44, 5.537, 22.125], [2.185, 4.424, 22.416], [3.94, 3.013, 21.93], [7.545, 4.256, 15.442], [0.616, 6.011, 15.033], [2.15, 0.153, 18.653], [5.397, 0.451, 16.36], [2.194, 9.313, 20.306], [4.016, 4.483, 15.015], [3.571, 6.864, 17.794], [8.217, 4.175, 13.217], [6.348, 9.14, 14.138], [0.73, 3.041, 16.332], [5.768, 3.963, 13.763], [3.938, 1.494, 18.08], [2.087, 4.862, 16.32], [9.004, 10.128, 16.426], [3.998, 9.509, 12.94], [7.857, 7.483, 12.035], [0.494, 10.024, 15.754], [7.36, 0.211, 15.139], [9.504, 2.366, 13.449], [5.641, 9.379, 20.283]]}, "structure_after_r2SCAN": {"cell_angstrom": [10.5, 10.5, 29.0], "elements": "O O O O O Si Si O Si Si Si Si O O O O O O Si O O O Si O Si Si O Si Si O O O O O O Si O O O O Si O O O O Si Si Si O O O Si Si Si O O O O O O O Si O O O Si O O Si Si O O Hf Hf O Hf Hf O Hf O O O O O Hf O O O O Hf O O Hf Hf Hf Hf Hf O Hf O O Hf Hf O O O O O O O O Hf O O Hf O Hf O O O O O Hf O O Hf O O O O O Hf O O O O Hf O Hf O O O Hf O Gd Dy Gd O O Gd O O O Gd O O O O O O Gd Gd Dy O", "tags": "11100010101011010011110001001100010111001110101101010011110111000111000021212112221112111112212111112221211122222222222121111112212221112112122211111111111111111111", "positions_angstrom": [[7.303, 0.77, 9.54], [1.483, 7.666, 9.848], [10.149, 8.73, 12.475], [3.056, 2.138, 5.18], [9.836, 2.84, 7.473], [6.588, 8.017, 8.429], [9.46, 7.184, 12.219], [6.633, 6.939, 7.225], [2.875, 8.23, 9.256], [5.746, 5.693, 6.737], [6.672, 3.876, 12.367], [9.728, 3.36, 5.918], [9.204, 9.734, 10.335], [2.613, 9.763, 15.908], [7.892, 8.933, 8.275], [2.538, 0.216, 11.07], [4.562, 0.267, 6.347], [6.863, 2.815, 7.413], [6.541, 6.68, 11.335], [0.122, 0.834, 11.793], [6.986, 2.38, 11.665], [6.451, 7.295, 9.845], [1.737, 2.535, 6.014], [1.404, 1.349, 7.09], [3.181, 6.99, 6.593], [0.75, 6.201, 9.944], [0.522, 5.616, 8.422], [4.098, 9.515, 7.214], [9.516, 10.096, 11.858], [4.416, 7.355, 14.67], [2.936, 9.624, 8.365], [5.341, 8.984, 8.103], [10.031, 4.957, 6.043], [8.254, 2.063, 15.084], [1.696, 6.51, 6.192], [1.434, 1.379, 10.962], [3.864, 8.577, 10.477], [2.528, 4.87, 13.358], [3.284, 7.019, 8.227], [5.412, 4.876, 8.099], [3.92, 9.918, 11.394], [0.744, 1.669, 9.522], [6.489, 5.051, 11.256], [1.871, 3.975, 6.782], [3.859, 1.594, 15.045], [6.883, 3.196, 5.818], [1.601, 4.165, 12.24], [3.853, 0.382, 16.083], [3.531, 8.483, 6.091], [0.237, 3.314, 18.153], [0.426, 2.668, 5.058], [5.115, 8.214, 13.47], [5.512, 3.273, 8.213], [0.095, 1.511, 8.045], [9.913, 6.561, 10.783], [0.266, 3.831, 13.117], [2.07, 2.704, 11.612], [1.482, 5.096, 10.887], [6.562, 4.777, 5.688], [5.174, 0.405, 11.052], [8.41, 0.164, 12.843], [8.435, 10.232, 9.02], [9.449, 0.382, 7.947], [4.343, 6.039, 6.013], [8.344, 2.953, 5.21], [6.23, 1.497, 10.51], [5.457, 2.66, 9.687], [5.323, 7.151, 12.262], [0.892, 5.282, 6.883], [4.426, 1.811, 5.971], [4.299, 2.592, 7.394], [5.72, 2.302, 5.123], [7.254, 0.917, 23.171], [0.216, 1.914, 19.56], [2.001, -0.226, 23.59], [0.263, 7.182, 19.464], [3.753, 0.924, 23.17], [3.881, 8.587, 17.962], [8.983, -0.721, 18.147], [1.998, 5.027, 23.598], [0.25, 2.177, 21.592], [9.001, 7.467, 23.54], [7.342, 5.783, 17.887], [8.998, 0.77, 19.659], [3.74, 2.061, 19.49], [5.506, -0.227, 23.594], [2.008, 3.38, 19.938], [0.167, 8.55, 17.978], [0.278, 0.919, 14.476], [7.286, 1.932, 19.434], [7.281, 0.55, 17.793], [0.248, 4.702, 21.783], [3.749, 6.177, 23.168], [3.28, 7.673, 16.158], [9.002, 8.835, 22.061], [5.64, 4.531, 18.171], [7.253, 7.18, 19.455], [5.588, 3.316, 19.905], [9.058, 4.668, 18.26], [9.024, 6.073, 19.728], [8.999, 5.025, 23.601], [0.25, 0.92, 23.171], [5.502, 8.838, 22.065], [3.776, 3.534, 18.109], [5.501, 5.029, 23.597], [2.044, 6.026, 19.69], [5.475, 0.837, 19.613], [2.008, 0.93, 19.735], [7.253, -0.548, 21.773], [5.5, 2.216, 23.545], [9.002, 2.212, 23.553], [2.0, 8.841, 22.062], [1.998, 7.468, 23.534], [0.25, 7.428, 21.581], [7.252, 6.174, 23.17], [0.25, -0.545, 21.775], [9.0, 3.584, 22.078], [7.26, 2.175, 21.592], [5.497, 7.47, 23.54], [9.382, 4.4, 16.114], [3.752, 7.429, 21.582], [0.275, 5.817, 17.893], [1.965, 4.586, 18.191], [5.391, 4.508, 16.197], [1.507, 7.352, 15.458], [5.624, -0.65, 18.275], [9.894, 6.56, 13.598], [7.256, 7.424, 21.584], [3.75, 4.702, 21.785], [5.384, 6.082, 19.46], [3.754, -0.545, 21.778], [5.501, 3.59, 22.075], [2.003, 2.215, 23.545], [0.127, 0.726, 17.732], [8.95, 3.325, 19.923], [7.317, 3.284, 17.876], [0.249, 6.176, 23.167], [7.213, 8.562, 17.994], [3.689, 7.2, 19.495], [9.0, -0.231, 23.591], [8.963, 8.568, 19.892], [7.253, 4.701, 21.784], [1.998, 3.588, 22.074], [3.753, 2.177, 21.588], [7.338, 4.062, 15.319], [0.552, 5.417, 14.958], [1.916, -0.604, 18.245], [5.275, -0.43, 16.172], [2.016, 8.516, 19.956], [3.777, 3.778, 14.878], [3.316, 6.145, 17.474], [8.049, 4.133, 13.177], [6.425, 8.928, 13.944], [0.01, 2.308, 16.117], [5.561, 3.722, 13.509], [3.73, 0.81, 17.698], [1.781, 3.908, 16.11], [9.04, 9.549, 16.041], [4.042, 9.367, 12.908], [7.871, 7.275, 12.025], [0.331, 9.282, 14.849], [7.308, -0.044, 15.114], [9.244, 2.227, 13.143], [5.513, 8.58, 19.939]]}, "notes_on_the_results": {"known_limit": "Where our DFT code holds a lanthanide's 4f shell in the core, it uses pslibrary's PAW files with an added f projector. That projector was set by agreement with VASP, so a repeat in VASP isn't wholly independent. "}, "run_times": ["melt and quench of 2 cells with the learned potential PET-MAD, 64 runs (164 atoms): 1,963 to 4,196 s each on 4 vCPUs (AMD EPYC, Intel Xeon).", "r²SCAN relaxation in VASP, 128 runs (164 atoms): 984 to 3,728 s each on 16 vCPUs (AMD EPYC, Intel Xeon).", "HSE06 single point in VASP, 4 runs (164 atoms): 1,331 to 1,927 s each on 16 vCPUs (AMD EPYC, Intel Xeon)."]}